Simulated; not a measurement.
{"formula": "C26H20FeN10O4S2", "space_group": "P-1", "property": "magnetic ground state among collinear orders", "method": {"name": "r²SCAN+rVV10", "program": "dft", "known_error": "On insulators without a U in our tests, it told rightly whether a magnet has a net moment or is an antiferromagnet in 124 of 135, missed measured ordered moments by 0.4 μB on average, and gave an order to 9 of 22 that really have none. Its competing phases and elements may have used any of our builds. Put on one zero, their energies agreed within 0.13 meV per atom in nine of ten, but about one magnetic run in fifty ended in another state."}, "notes": ["The moments are spins alone, and a site's is that within a sphere whose radius is about 0.4 of its atom's shortest bond.", "Without a U, the gap in r²SCAN+rVV10 of a compound with moments on an open d shell can be several times too narrow."], "caution": "Some of these results are doubtful; see the notes after them.", "structure": {"cell": {"a": 8.126, "b": 8.455, "c": 10.272, "alpha": 85.52, "beta": 76.73, "gamma": 78.51}, "sites": [["Fe", "1a", 0, 0, 0], ["C", "2i", 0.0581, 0.3752, 0.3165], ["C", "2i", 0.0647, 0.4501, 0.1894], ["C", "2i", 0.0745, 0.7158, 0.6238], ["C", "2i", 0.1428, 0.951, 0.2582], ["C", "2i", 0.1853, 0.3875, 0.3841], ["C", "2i", 0.2108, 0.861, 0.4749], ["C", "2i", 0.2234, 0.2153, 0.787], ["C", "2i", 0.2503, 0.9452, 0.3471], ["C", "2i", 0.3097, 0.5422, 0.1964], ["C", "2i", 0.3108, 0.0926, 0.1009], ["C", "2i", 0.3135, 0.4716, 0.3225], ["C", "2i", 0.3949, 0.0184, 0.3093], ["C", "2i", 0.4248, 0.0921, 0.1831], ["O", "2i", 0.0764, 0.781, 0.4989], ["O", "2i", 0.1873, 0.7821, 0.9399], ["N", "2i", 0.1412, 0.1275, 0.8552], ["N", "2i", 0.1706, 0.0239, 0.1371], ["N", "2i", 0.1873, 0.5321, 0.131], ["N", "2i", 0.1967, 0.7521, 0.6719], ["N", "2i", 0.2851, 0.8465, 0.5758], ["H", "2i", 0.0327, 0.5559, 0.8657], ["H", "2i", 0.0299, 0.8957, 0.2844], ["H", "2i", 0.1828, 0.6837, 0.9985], ["H", "2i", 0.2013, 0.7539, 0.8465], ["H", "2i", 0.1858, 0.3313, 0.4826], ["H", "2i", 0.3309, 0.1498, 0.0019], ["H", "2i", 0.4078, 0.61, 0.1457], ["H", "2i", 0.4159, 0.481, 0.3711], ["H", "2i", 0.4807, 0.0177, 0.3759], ["H", "2i", 0.4633, 0.852, 0.8526], ["S", "2i", 0.3361, 0.336, 0.6951]], "relaxed_in": "r²SCAN+rVV10", "starting_structure": "a measured one from the Crystallography Open Database"}, "values": {"magnetic_order": "ferromagnetic", "kind_of_order_is_decided_in_this_method": false, "net_moment_μB_per_formula_unit": 4.0, "magnetisation_T": 0.069, "site_moments_μB": {"Fe": 3.46}}, "ground_state": {"method": "r²SCAN+rVV10", "program": "dft", "energy_above_hull_meV_per_atom": 267}, "notes_on_the_results": {"notes": ["Its volume ends 6% smaller than in the measured structure from which it began. The calculation leaves out thermal and zero-point expansion.", "The magnetic order is undecided, since the lowest states are too close to rank with confidence. One of them has opposed spins and no net moment, and the values are for another. The spins lie 8.1 Å or more apart and hardly couple, so they would be paramagnetic at all but the lowest temperatures.", "This is the lowest state found from nine collinear starts. With the full k-points, and relaxed only where that promised a gain, the best other state, in which the share of Fe–Fe pairs that are opposed is all at 8.13 Å, none at 8.45 Å and all at 10.27 Å, lies within 0.1 meV per Fe of it.", "Other spin states of Fe were relaxed from the one that is given, of a net 4 μB per Fe, with any net moment held. They kept its symmetry, so another distortion could lower them. The state without spin polarisation lies 221 meV per Fe higher. The state of 2 μB lies 572 meV per Fe higher."]}}